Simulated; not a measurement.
{"formula": "Cs2HgIn2Cl6", "space_group": "P-1", "property": "relaxed structure and formation energy", "method": {"name": "r²SCAN+rVV10", "program": "dft"}, "notes": ["DFT took every step of the relaxation. No distortion of lower symmetry was looked for, except any that an order of spins or orbitals brings, so the crystal may be unstable against one.", "The values with spin–orbit coupling rest on a further run, with no atom moved. All the others leave it out.", "The hull is built from a list of measured and predicted phases of these elements, in the same method. Most of those were relaxed by a learned potential and then loosely by DFT, which in a few left the potential's cell as it was.", "A label such as Cl1 counts that element's sites, in the structure's order.", "The formation energy is relative to bcc Cs, solid Hg, fcc In and Cl₂ molecules.", "Our list of phases has no other structure of this formula, so none was compared.", "The gap of a halide in r²SCAN+rVV10 is typically 25 to 35% too narrow, by our tests."], "caution": "Some of these results are doubtful; see the notes after them.", "values": {"formation_energy_eV_per_atom": -1.532, "energy_above_hull_meV_per_atom": 119, "cohesive_energy_eV_per_atom": 2.94, "band_gap_eV": 3.3, "gap_is_direct": false, "least_direct_gap_eV": 3.38, "density_g_per_cm3": 3.61, "volume_Å3_per_atom": 38.03, "magnetic_order": "none", "formation_energy_with_spin_orbit_eV_per_atom": -1.523, "band_gap_with_spin_orbit_eV": 3.3, "least_direct_gap_with_spin_orbit_eV": 3.39, "dimensions_of_bonding": 3, "is_polar": false, "nearest_neighbours_Å": {"In–Cl": 2.42, "Cs–Cl": 3.46, "Hg–Cl": 3.48}, "neighbours": {"Cs": "7 Cl at 3.46 to 3.72 Å and 1 Hg at 3.88 Å", "Hg": "8 Cl at 3.48 to 4.01 Å and 2 Cs at 3.88 Å [distorted HgCl₈ hexagonal bipyramid]", "In": "3 Cl (2 at 2.42 and 1 at 2.46 Å) and 1 In at 2.75 Å [InCl₃, with angles of 100, 101 and 104°]", "Cl1": "1 In at 2.42 Å, 2 Cs at 3.46 and 3.58 Å and 2 Hg at 3.81 and 4.01 Å", "Cl2": "1 In at 2.46 Å, 1 Hg at 3.48 Å and 3 Cs (1 at 3.50 and 2 at 3.52 Å)", "Cl3": "1 In at 2.42 Å, 2 Cs at 3.59 and 3.72 Å and 1 Hg at 3.61 Å"}, "lowest_mixture_of_other_formulas": [{"formula": "Cs3In2Cl9", "space_group": "R-3c", "share_of_atoms": 0.849, "formation_energy_eV_per_atom": -1.942, "structure_is_from": "the Materials Project"}, {"formula": "HgIn", "space_group": "R-3m", "share_of_atoms": 0.117, "formation_energy_eV_per_atom": -0.027, "structure_is_from": "the Materials Project"}, {"formula": "Hg15In", "space_group": "P4/mmm", "share_of_atoms": 0.035, "formation_energy_eV_per_atom": -0.006, "structure_is_by_analogy": true}], "energy_above_that_mixture_meV_per_atom": 119, "lower_form_from_a_second_start": {"space_group": "P-1", "cell": {"a": 6.048, "b": 9.186, "c": 10.346, "alpha": 100.57, "beta": 65.5, "gamma": 62.76}, "sites": [["Cs", "2i", 0.6024, 0.0749, 0.7409], ["Hg", "1a", 0, 0, 0], ["In", "2i", 0.0951, 0.4569, 0.5958], ["Cl", "2i", 0.1657, 0.2896, 0.1471], ["Cl", "2i", 0.0317, 0.2381, 0.6813], ["Cl", "2i", 0.6334, 0.2784, 0.4852]]}}, "structure": {"cell": {"a": 6.67, "b": 8.417, "c": 9.288, "alpha": 85.02, "beta": 58.43, "gamma": 71.18}, "sites": [["Cs", "2i", 0.5195, 0.2005, 0.7303], ["Hg", "1a", 0, 0, 0], ["In", "2i", 0.1974, 0.3555, 0.4134], ["Cl", "2i", 0.2755, 0.2149, 0.1639], ["Cl", "2i", 0.1453, 0.1267, 0.599], ["Cl", "2i", 0.6096, 0.3567, 0.3206]], "relaxed_in": "r²SCAN+rVV10", "before_relaxation": {"source": "a calculated one from the Alexandria database", "space_group": "P-1", "cell": {"a": 8.229, "b": 8.687, "c": 9.245, "alpha": 87.34, "beta": 63.85, "gamma": 67.64}, "sites": [["Cs", "2i", 0.3918, 0.2794, 0.7206], ["Hg", "1a", 0, 0, 0], ["In", "2i", 0.157, 0.3672, 0.3841], ["Cl", "2i", 0.1168, 0.3366, 0.1418], ["Cl", "2i", 0.213, 0.0989, 0.4931], ["Cl", "2i", 0.4831, 0.3734, 0.2959]]}}, "notes_on_the_results": {"notes": ["The crystal's relaxation moved far from the starting structure.", "Through its 8 Cl, Hg shares edges with 2 Hg and 2 In, and corners with 4 In. Through its 3 Cl, In shares an edge with 1 Hg, and corners with 2 Hg. That count leaves out Cs.", "Started from a learned potential's guess instead, DFT relaxes the crystal into another form, with space group P-1 and 37.51 Å³ per atom, which is 11 meV per atom lower, and which the energy above the hull doesn't count.", "Neighbours in that form: Cs has 7 Cl at 3.39 to 3.71 Å and 2 Hg at 3.98 and 4.24 Å. Hg has 8 Cl at 3.55 to 4.27 Å and 4 Cs (2 at 3.98 and 2 at 4.24 Å). In has 3 Cl (1 at 2.42, 1 at 2.44 and 1 at 2.46 Å) and 1 In at 2.74 Å [InCl₃, with angles of 94, 100 and 107°]. Cl1 has 1 In at 2.42 Å, 2 Cs at 3.39 and 3.60 Å and 2 Hg at 3.55 and 3.84 Å. Cl2 has 1 In at 2.46 Å and 3 Cs (1 at 3.45, 1 at 3.46 and 1 at 3.71 Å). Cl3 has 1 In at 2.44 Å, 2 Cs at 3.45 and 3.50 Å and 1 Hg at 4.19 Å.", "The other values and the later notes are of the crystal, and not of that form.", "No moments survive from a start with parallel spins.", "The band gap is indirect, from the zone-boundary point k = (0.5, 0.5, 0.5) to a point near k = (0.04, 0.34, 0.34). The least direct gap lies at a point near k = (0.22, 0.36, 0.37). Here k is in the reciprocal axes of the conventional cell."], "on_the_method": {"known_error": "On compounds with a large volume per atom in our tests, it missed measured formation enthalpies by 0.06 eV per atom and volumes by 1.7% on average. Its competing phases and elements may have used any of our builds. Put on one zero, their energies agreed within 0.13 meV per atom in nine of ten, but about one magnetic run in fifty ended in another state."}}, "run_times": {"relaxation_and_ground_state": ["The learned potential PET-MAD, first guess at the structure, which DFT may not use (11 atoms): 24 s on 4 vCPUs (AMD EPYC).", "r²SCAN+rVV10 single point, 2 runs (11 atoms, spin-polarised): 7 s (36 k-points) and 11 s (3×3×3 k-mesh) on 16 vCPUs (Intel Xeon).", "r²SCAN+rVV10 single point (11 atoms, 18 k-points): 13 s on 4 vCPUs (Intel Xeon).", "r²SCAN+rVV10 relaxation, 6 runs (11 atoms): from 7 s (18 k-points, 2 steps) to 27 s (36 k-points, 10 steps) on 16 vCPUs (Intel Xeon), summing to 1.9 min.", "r²SCAN+rVV10 single point with band energies, 3 runs (11 atoms, 24 k-points): from 6 s (bands at 45 k-points) to 13 s (bands at 67 k-points) on 16 vCPUs (Intel Xeon), summing to 32 s.", "r²SCAN+rVV10+SOC single point with band energies (11 atoms, 18 k-points, bands at 15 k-points): 11 s on 16 vCPUs (Intel Xeon).", "Together these used 49 vCPU-minutes."]}}